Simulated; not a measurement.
{"formula": "Zr10Sn3Sb3", "space_group": "P-62m", "property": "Mössbauer parameters", "of": {"nucleus": "119Sn"}, "method": {"name": "r²SCAN", "program": "dft", "known_error": "In our tests its isomer shifts missed 27 measured ones by 0.12 mm/s on average, and its splittings were typically a quarter off, and too large for tin(II)."}, "notes": ["The parameters are for atoms at rest. Velocities are for the γ ray of 23.87 keV. The splitting has the sign of eQVzz, for the excited level's tabulated quadrupole moment Q of −132 mb (Stone, IAEA, INDC(NDS)-0833, 2021).", "The isomer shift is against CaSnO₃ or SnO₂, from the density at the nucleus by a straight line that is fitted to the measured shifts of 27 sites. How well it ranks similar crystals hasn't been tested.", "Spin–orbit coupling is left out, which can move the gradients at and beside Sn and Sb. In our tests it moved some heavy elements' by next to nothing, and Bi's in Bi₂Se₃ by over half.", "Where the asymmetry is near 1, the signs and Vzz's axis say little."], "structure": {"cell": {"a": 8.508, "c": 5.778}, "sites": [["Zr", "3f", 0.2536, 0, 0], ["Zr", "3g", 0.7503, 0, 0.5], ["Zr", "4h", "1/3", "2/3", 0.2492], ["Sn", "3f", 0.6125, 0, 0], ["Sb", "3g", 0.3897, 0, 0.5]], "relaxed_in": "r²SCAN", "starting_structure": "a calculated one from the Alexandria database"}, "values": {"sites": {"Sn": {"isomer_shift_mm_per_s": 1.67, "quadrupole_splitting_mm_per_s": -0.96, "Vzz_1e21_V_per_m2": 10.4, "asymmetry": 0.85, "Vzz_axis": "along c"}}}, "ground_state": {"method": "r²SCAN", "program": "dft", "energy_above_hull_meV_per_atom": 10, "magnetic_order": "none"}, "notes_on_the_results": {"notes": ["By Löwdin's projections, Sn's valence shell holds 1.32 s and 3.20 p electrons, of which the p orbital along the axis of Vzz holds 1.01 electrons, and the two across it 1.09 each on average. These counts move charge from anions to cations, so they compare only between sites with like neighbours, and to about 0.03 electron. In our tests an imbalance of under 0.2 electron followed the gradient poorly. In a few test crystals an s electron was worth about +3.6 mm/s of shift, and a p electron −0.4."]}, "run_times": {"this_property": ["r²SCAN single point with electric field gradients (16 atoms, 704 k-points): 29 s on 16 vCPUs (AMD EPYC).", "r²SCAN single point with electric field gradients (16 atoms, 324 k-points): 58 s on 4 vCPUs (Intel Xeon).", "r²SCAN single point (16 atoms, 324 k-points): 88 s on 4 vCPUs (Intel Xeon).", "Together these used 17 vCPU-minutes."]}}